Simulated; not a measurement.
{"formula": "NaPuCl6", "space_group": "P-31m", "property": "magnetic ground state among collinear orders", "method": {"name": "r²SCAN+rVV10", "program": "dft", "known_error": "On compounds of Ce, Yb and the actinides in our tests, it told rightly whether a magnet has a net moment or is an antiferromagnet in 29 of 41, and gave moments to 30 of 43 that have no magnetic order."}, "notes": ["The moments are spins alone, and a site's is that within a sphere whose radius is about 0.4 of its atom's shortest bond.", "The values with spin–orbit coupling rest on a further run, with no atom moved and the spins started along c. All the others leave it out. A small change in an actinide's spin doesn't show that the coupling matters little.", "A partly filled 5f shell has several states in r²SCAN, and a calculation can end in one that is up to 0.1 eV per atom above the lowest, with another gap and another ranking of the magnetic orders.", "The moments on plutonium are the spins alone, without the orbital moment, which opposes the spin and is usually as large or larger. The real moments on plutonium, and their order, may be quite different, or they may vanish.", "r²SCAN puts the filled 5f levels of plutonium too high and the empty ones too low, so the real gap may be much wider than r²SCAN's, as it was by 1.5 to 2 eV in our tests of three dioxides.", "The nearest spins form triangles, whose three spins can't all be opposed. So a non-collinear order, which this search leaves out, may be lower."], "caution": "Some of these results are doubtful; see the notes after them.", "structure": {"cell": {"a": 6.274, "c": 7.025}, "sites": [["Na", "1a", 0, 0, 0], ["Pu", "1b", 0, 0, 0.5], ["Cl", "6k", 0.319, 0, 0.2823]], "relaxed_in": "r²SCAN+rVV10", "starting_structure": "a calculated one from the Alexandria database"}, "values": {"magnetic_order": "antiferromagnetic", "kind_of_order_is_decided_in_this_method": false, "net_moment_μB_per_formula_unit": 0.0, "site_moments_μB": {"Pu": [3.28, -3.28], "Cl": [0.08, -0.08]}, "with_spin_orbit": {"sizes_of_spin_moments_μB": {"Pu": 2.96}}, "without_it_on_the_same_k_points": {"sizes_of_spin_moments_μB": {"Pu": 3.28}}, "list_of_orders": [{"order": "the ground state's order (spins opposed in 2/3 of the Pu–Pu pairs at 6.27 Å and none at 7.03 Å)", "energy_meV_per_magnetic_atom": -0.4}, {"order": "spins opposed in 2/3 of the Pu–Pu pairs at 6.27 Å and all at 7.03 Å", "energy_meV_per_magnetic_atom": -0.3}, {"order": "parallel spins", "energy_meV_per_magnetic_atom": 0}, {"order": "spins opposed in none of the Pu–Pu pairs at 6.27 Å and all at 7.03 Å", "energy_meV_per_magnetic_atom": 0.1}]}, "ground_state": {"method": "r²SCAN+rVV10", "program": "dft", "energy_above_hull_meV_per_atom": 102}, "notes_on_the_results": {"notes": ["By their coarse meshes of k-points, the list's energies can be several meV off.", "The lowest orders that were compared lie within 1 meV per magnetic atom of each other, so in this method the crystal would order only below about 10 K, if at all, unless other pairs of spins couple more strongly.", "The magnetic order is undecided, since the lowest states are too close to rank with confidence. One of them has a net moment of 3.0 μB per formula unit, and the values are for another. Spins are opposed in 2/3 of the Pu–Pu pairs at 6.27 Å and in none at 7.03 Å. The spins form alternating (100) layers, 5.4 Å apart. With its spins parallel, the net moment is 3.00 μB per formula unit, which counts the spin outside the spheres too.", "This is the lowest state found from eight collinear starts. The list's distances and energies, per Pu, are from rougher runs with fewer k-points, on the structure relaxed from parallel spins. With the full k-points, and relaxed only where that promised a gain, this state lies 0.4 meV per Pu below parallel spins. Relaxing this order promised next to no gain, so its structure is the one to which the parallel start relaxed. The gap depends on the order: in r²SCAN+rVV10 and on the same k-points, another state, with a net moment of 3.0 μB per formula unit, has a gap that is 0.11 eV narrower."]}}